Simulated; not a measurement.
{"formula": "RbCaInTe3", "space_group": "Cmcm", "property": "electric field gradients and quadrupole couplings", "method": {"name": "r²SCAN+rVV10", "program": "dft", "known_error": "In our tests on 74 crystals, 83 quadrupole couplings of various elements lay typically 10% from the measured ones, and within 25% four times in five, though small ones can be far off."}, "notes": ["The gradients are for atoms at rest. Vzz is the tensor's principal value of largest size. A coupling is the size of eQVzz/h, for the isotope's tabulated quadrupole moment Q (Stone, IAEA, INDC(NDS)-0833, 2021). A site's number counts its element's sites in the structure's order.", "Spin–orbit coupling is left out, which can move the gradients at and beside In and Te. In our tests it moved some heavy elements' by next to nothing, and Bi's in Bi₂Se₃ by over half.", "The remaining notes are on the crystal's structure and ground state.", "The gap in r²SCAN+rVV10 is typically 20 to 30% too narrow, by our tests.", "With spin–orbit coupling a gap in r²SCAN+rVV10 is usually too narrow, so it needn't be nearer the real one than the gap without."], "caution": "Some of these results are doubtful; see the notes after them.", "values": {"sites": {"Rb": {"Vzz_1e21_V_per_m2": 0.89, "asymmetry": 0.58, "isotope": "87Rb", "quadrupole_coupling_size_MHz": 2.89, "highest_NQR_line_MHz": 1.52}, "Ca": {"Vzz_1e21_V_per_m2": 1.55, "asymmetry": 0.13, "isotope": "43Ca", "quadrupole_coupling_size_MHz": 1.53, "highest_NQR_line_MHz": 0.327}, "In": {"Vzz_1e21_V_per_m2": -10.3, "asymmetry": 0.54, "Vzz_axis": "along c", "isotope": "115In", "quadrupole_coupling_size_MHz": 192, "highest_NQR_line_MHz": 31.3}, "Te1": {"Vzz_1e21_V_per_m2": -28.8, "asymmetry": 0.82}, "Te2": {"Vzz_1e21_V_per_m2": 43.5, "asymmetry": 0.04}}}, "structure": {"cell": {"a": 4.529, "b": 16.128, "c": 12.126}, "sites": [["Rb", "4c", 0, 0.2508, 0.25], ["Ca", "4a", 0, 0, 0], ["In", "4c", 0, 0.542, 0.25], ["Te", "4c", 0, 0.931, 0.25], ["Te", "8f", 0, 0.3674, 0.5585]], "relaxed_in": "r²SCAN+rVV10", "starting_structure": "a calculated one from the Open Quantum Materials Database"}, "ground_state": {"method": "r²SCAN+rVV10", "program": "dft", "energy_above_hull_meV_per_atom": 40, "magnetic_order": "none"}, "notes_on_the_results": {"notes": ["By Löwdin's projections, In's p orbital along the axis of Vzz holds 0.67 electrons, and the two across it 0.60 each on average. These counts move charge from anions to cations, so they compare only between sites with like neighbours, and to about 0.03 electron. In our tests an imbalance of under 0.2 electron followed the gradient poorly.", "Where the asymmetry is near 1, Vzz's sign and axis say little."]}, "run_times": {"this_property": ["r²SCAN+rVV10 single point with electric field gradients (12 atoms, 96 k-points): 55 s on 4 vCPUs (Intel Xeon).", "r²SCAN+rVV10 single point (12 atoms, 96 k-points): 59 s on 4 vCPUs (Intel Xeon).", "Together these used 7.6 vCPU-minutes."]}}